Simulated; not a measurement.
{"formula": "Sr5Ge2Bi", "space_group": "I4/mcm", "property": "magnetic ground state among collinear orders", "method": {"name": "r²SCAN", "program": "dft", "known_error": "On insulators without a U in our tests, it told rightly whether a magnet has a net moment or is an antiferromagnet in 124 of 135, missed measured ordered moments by 0.4 μB on average, and gave an order to 9 of 22 that really have none. Its competing phases and elements may have used any of our builds. Put on one zero, their energies agreed within 0.13 meV per atom in nine of ten, but about one magnetic run in fifty ended in another state."}, "notes": ["The moments are spins alone, and a site's is that within a sphere whose radius is about 0.4 of its atom's shortest bond.", "A label such as Sr2 counts that element's sites, in the structure's order.", "The values leave out spin–orbit coupling.", "Without spin–orbit coupling, the gap in r²SCAN of a compound of Pb, Bi or Po can be far wider than the real one, as it is in PbTe and Bi₂Te₃."], "caution": "Some of these results are doubtful; see the notes after them.", "values": {"magnetic_order": "antiferromagnetic", "kind_of_order_is_decided_in_this_method": true, "net_moment_μB_per_formula_unit": 0.0, "site_moments_μB": {"Sr2": [0.04, -0.04, 0.03, -0.03], "Bi": [0.02, -0.02]}, "list_of_orders": [{"order": "the ground state's order (spins opposed in 1/4 of the Sr2–Sr2 pairs at 3.99 Å and half at 4.36 Å)", "energy_meV_per_magnetic_atom": -5.9}, {"order": "spins opposed in none of the Sr2–Sr2 pairs at 3.99 Å and all at 4.36 Å", "energy_meV_per_magnetic_atom": -4.9}, {"order": "spins opposed in half of the Sr2–Sr2 pairs at 3.99 Å and all at 4.36 Å", "energy_meV_per_magnetic_atom": -2.8}, {"order": "parallel spins", "energy_meV_per_magnetic_atom": 0}]}, "structure": {"cell": {"a": 8.363, "c": 15.716}, "sites": [["Sr", "4c", 0, 0, 0], ["Sr", "16l", 0.1687, 0.6687, 0.1388], ["Ge", "8h", 0.384, 0.884, 0], ["Bi", "4a", 0, 0, 0.25]], "relaxed_in": "r²SCAN", "starting_structure": "a calculated one from the Alexandria database"}, "ground_state": {"method": "r²SCAN", "program": "dft", "energy_above_hull_meV_per_atom": 0}, "notes_on_the_results": {"notes": ["By their coarse meshes of k-points, the list's energies can be several meV off.", "Spins are opposed in 1/4 of the Sr2–Sr2 pairs at 3.99 Å and in half at 4.36 Å. Each spin is spread over several atoms or lies between them. The spin density's absolute value adds up to 0.88 μB per formula unit, and the moments within atomic spheres, without their signs, to 0.17. The state that counts as parallel spins has a net moment of 0.98 μB per formula unit.", "This is the lowest state found from 14 collinear starts. The list's distances and energies, per magnetic atom, are from rougher runs with fewer k-points, on the structure relaxed from parallel spins. With the full k-points, and relaxed only where that promised a gain, this state lies 5.9 meV per magnetic atom below parallel spins. Relaxing this order promised next to no gain, so its structure is the one to which the parallel start relaxed. Most of the moment lies outside the spheres of the atoms that count as magnetic, so these energies aren't couplings between those atoms' spins. The list leaves out the starts that lost their opposed spins, or that were compared only on other k-points. In the list, the state at 0 is a metal. The atoms that count as magnetic here are 4/5 of the Sr.", "The ground state's band edges weren't searched for again with spin–orbit coupling, so its gap with that may be too wide."]}}